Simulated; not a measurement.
{"formula": "TbNiAl2", "space_group": "Cmcm", "property": "electron–phonon coupling and superconductivity", "method": {"name": "Harmonic phonons and their coupling to the electrons by linear response in r²SCAN, without spin–orbit coupling, and then the isotropic Eliashberg equations, with an assumed μ* of 0.13, the conventional value (arXiv:cond-mat/9604124), which we take at the phonons' root mean square energy", "program": "our DFT code", "known_error": "In our tests on 39 superconductors it gave 0.3 to 5.5 times the measured transition temperature, and typically 1.3 times, on 20 its λ was typically 1.5 times the value inferred from experiment, and a few metals that hardly superconduct, or don't, got transitions of up to 12 K, but no crystal in those tests has 4f moments."}, "notes": ["The mesh of phonons stands for a supercell 12 Å wide. The electrons' smearing of 0.4 eV, with which the phonons were calculated, can hide a weak charge-density wave. For the sums over the Fermi surface, the phonons and their coupling were interpolated onto a much denser mesh.", "With an eighth of the points on the mesh for the Fermi surface, λ comes out within 1%. The full mesh's density of states is within 3% of the converged one. The phonons' own mesh wasn't refined. At q = (0, 0, 0.5), q = (0, 1, 0.5) and q = (0.5, 0.5, 0) in the reciprocal axes of the cell that is given, where a distortion would double the primitive cell, the phonons are merely interpolated, so an instability there could be missed.", "The 4f moments of Tb, which would break the pairs and could remove any transition, are left out.", "A transition temperature of zero means that none was found down to 0.1 K.", "The remaining notes are on the crystal's structure and ground state.", "Tb is calculated as trivalent, with its 4f electrons held in the core, so their moment and levels are left out. Its PAW file is pslibrary's, regenerated with an added f projector that was set by agreement with VASP."], "structure": {"cell": {"a": 4.027, "b": 10.322, "c": 6.843}, "sites": [["Tb", "4c", 0, 0.0588, 0.25], ["Ni", "4c", 0, 0.7839, 0.25], ["Al", "8f", 0, 0.3378, 0.0554]], "relaxed_in": "r²SCAN", "starting_structure": "a calculated one from the Materials Project"}, "values": {"electron_phonon_coupling_lambda": 0.27, "lambda_by_the_element_that_moves": {"Tb": 0.11, "Ni": 0.06, "Al": 0.1}, "three_lowest_branches_share_of_lambda_percent": 25, "most_strongly_coupled_share_of_the_zone_that_gives_half_of_lambda_percent": 41, "superconducting_temperature_without_4f_moments_K": 0.0, "superconducting_temperature_at_other_mu_star_without_4f_moments_K": {"0.10": 0, "0.16": 0}, "superconducting_temperature_anisotropic_without_4f_moments_K": 0.0, "sommerfeld_coefficient_with_phonon_enhancement_mJ_per_K2_per_mol_of_formula_units": 4.7, "states_of_both_spins_at_fermi_level_per_eV_per_atom": 0.4, "plasma_energy_eV": 3.9, "root_mean_square_fermi_speed_1e6_m_per_s": 0.51, "coupling_weighted_logarithmic_mean_phonon_energy_meV": 18, "coupling_weighted_root_mean_square_phonon_energy_meV": 24, "lambda_times_mean_square_phonon_energy_meV2": 150, "phonon_energy_below_which_half_of_lambda_lies_meV": 19, "highest_phonon_energy_meV": 46}, "ground_state": {"method": "r²SCAN", "program": "our DFT code", "energy_above_hull_meV_per_atom": 0, "magnetic_order_without_4f_moments": "none"}, "run_times": {"this_property": ["Our DFT code, r²SCAN single point, 2 runs (8 atoms): 7 s (72 k-points) and 17 s (600 k-points) on 4 vCPUs (AMD EPYC).", "Our DFT code, r²SCAN relaxation (8 atoms, 300 k-points, 3 steps): 8 s on 16 vCPUs (AMD EPYC).", "Our DFT code, r²SCAN DFPT electron–phonon coupling with its ground state, Boltzmann resistivity and Eliashberg equations (8 atoms, 324 k-points, 12-point q-mesh, 6,144-point fine k- and q-mesh): 49 min on 60 vCPUs (Intel Xeon).", "Together these used 49 vCPU-hours."]}}